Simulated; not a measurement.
{"formula": "C22H20N6NiS4", "space_group": "P-1", "property": "relaxed structure and formation energy", "method": {"name": "r²SCAN+rVV10", "program": "dft", "known_error": "On molecular and organic crystals with hydrogen in our tests, none with a Hubbard U, it put 14 formation energies 0.1 eV per atom below their measured enthalpies, and made volumes 5% too small, on average. Its competing phases and elements may have used any of our builds. Put on one zero, their energies agreed within 0.13 meV per atom in nine of ten, but about one magnetic run in fifty ended in another state."}, "notes": ["The hull is built from a list of measured and predicted phases of these elements, in the same method. Most of those were relaxed by a learned potential and then loosely by DFT, which in a few left the potential's cell as it was.", "In our tests the cohesive energies of 22 transition metals missed by 0.4 eV per atom on average, and a compound carries its elements' errors in proportion.", "The formation energy leaves out zero-point energy, which matters with so much hydrogen.", "The cohesive energy is relative to free atoms, and not to free molecules.", "An organic compound can lie far above the hull and still keep, since its bonds change only over high barriers.", "The groups are judged by their atoms' distances, and leave out bonds to metals.", "A label such as C1 counts that element's sites, in the structure's order.", "The formation energy is relative to ferromagnetic fcc Ni, graphite, N₂ molecules, H₂ molecules and orthorhombic S₈.", "Our list of phases has no other structure of this formula, so none was compared."], "caution": "Some of these results are doubtful; see the notes after them.", "values": {"formation_energy_eV_per_atom": 0.034, "energy_above_hull_meV_per_atom": 255, "cohesive_energy_eV_per_atom": 4.92, "band_gap_eV": 1.17, "gap_is_direct": false, "least_direct_gap_eV": 1.24, "density_g_per_cm3": 1.56, "volume_Å3_per_atom": 11.19, "magnetic_order": "none", "covalent_groups_of_non_metals_per_formula_unit": {"C7H10N": 2, "C4N2S2": 2}, "dimensions_of_bonding": 0, "is_polar": false, "nearest_neighbours_Å": {"C–H": 1.08, "C–N": 1.16, "C–C": 1.37, "C–S": 1.73, "Ni–S": 2.15}, "neighbours": {"Ni": "4 S (2 at 2.15 and 2 at 2.16 Å) [NiS₄ square]", "C1": "3 H at 1.09 Å and 1 N at 1.47 Å", "C2 and C4": "1 H at 1.08 Å, 1 N at 1.35 Å and 1 C at 1.37 to 1.38 Å (N–C–C 120 to 121°)", "C3 and C7": "1 H at 1.08 Å and 2 C at 1.37 to 1.40 Å (C–C–C 120°)", "C5 and C9": "2 C at 1.38 to 1.41 Å (121° apart) and 1 S at 1.73 Å", "C6": "3 C (2 at 1.40 and 1 at 1.49 Å)", "C8 and C11": "1 N at 1.16 Å and 1 C at 1.41 Å (N–C–C 179°)", "C10": "3 H (2 at 1.09 and 1 at 1.10 Å) and 1 C at 1.49 Å", "N1": "3 C (2 at 1.35 and 1 at 1.47 Å)", "N2 and N3": "1 C at 1.16 Å", "H1, H2, H3, H4, H5, H6, H7, H8, H9 and H10": "1 C at 1.08 to 1.10 Å", "S1 and S2": "1 C at 1.73 Å and 1 Ni at 2.15 to 2.16 Å (C–S–Ni 104°)"}, "lowest_mixture_of_other_formulas": [{"formula": "(NH4)2S", "space_group": "Fm-3m", "share_of_atoms": 0.484, "formation_energy_eV_per_atom": -0.377, "structure_is_from": "OQMD"}, {"formula": "C", "share_of_atoms": 0.403}, {"formula": "C3H6N6", "space_group": "P2_1/c", "share_of_atoms": 0.063, "formation_energy_eV_per_atom": -0.23}, {"formula": "NiS2", "space_group": "Pa-3", "share_of_atoms": 0.028, "formation_energy_eV_per_atom": -0.46, "structure_is_from": "the Materials Project"}, {"formula": "Ni3S4", "space_group": "Fd-3m", "share_of_atoms": 0.022, "formation_energy_eV_per_atom": -0.506, "structure_is_from": "the Materials Project"}], "energy_above_that_mixture_meV_per_atom": 255}, "structure": {"cell": {"a": 8.285, "b": 8.194, "c": 9.874, "alpha": 89.68, "beta": 66.86, "gamma": 75.29}, "sites": [["Ni", "1a", 0, 0, 0], ["C", "2i", 0.0688, 0.6288, 0.6779], ["C", "2i", 0.0549, 0.213, 0.487], ["C", "2i", 0.1773, 0.0802, 0.5113], ["C", "2i", 0.176, 0.1114, 0.2359], ["C", "2i", 0.2488, 0.6387, 0.9587], ["C", "2i", 0.3041, 0.9585, 0.3947], ["C", "2i", 0.3004, 0.9768, 0.255], ["C", "2i", 0.3087, 0.4651, 0.9717], ["C", "2i", 0.3598, 0.7189, 0.8542], ["C", "2i", 0.4383, 0.8129, 0.4172], ["C", "2i", 0.4629, 0.3699, 0.2441], ["N", "2i", 0.0559, 0.2267, 0.3508], ["N", "2i", 0.3171, 0.4441, 0.3265], ["N", "2i", 0.3563, 0.3216, 0.9828], ["H", "2i", -0.0119, 0.5581, 0.7583], ["H", "2i", 0.0459, 0.6892, 0.4267], ["H", "2i", 0.1498, 0.6771, 0.7237], ["H", "2i", 0.1561, 0.5488, 0.5746], ["H", "2i", 0.1728, 0.0718, 0.6222], ["H", "2i", 0.1696, 0.133, 0.1298], ["H", "2i", 0.3966, 0.8877, 0.1599], ["H", "2i", 0.396, 0.6966, 0.4174], ["H", "2i", 0.4492, 0.834, 0.5218], ["H", "2i", 0.4282, 0.2091, 0.6749], ["S", "2i", 0.0287, 0.7499, 0.0745], ["S", "2i", 0.2801, 0.933, 0.8415]], "relaxed_in": "r²SCAN+rVV10", "before_relaxation": {"source": "a measured one from the Crystallography Open Database", "space_group": "P-1", "cell": {"a": 8.534, "b": 8.765, "c": 9.975, "alpha": 87.56, "beta": 64.89, "gamma": 72.26}, "sites": [["Ni", "1a", 0, 0, 0], ["C", "2i", 0.0538, 0.6269, 0.6965], ["C", "2i", 0.0621, 0.2113, 0.4676], ["C", "2i", 0.1775, 0.0806, 0.4934], ["C", "2i", 0.1886, 0.1141, 0.2178], ["C", "2i", 0.2485, 0.6517, 0.9579], ["C", "2i", 0.3042, 0.9613, 0.3786], ["C", "2i", 0.3057, 0.9819, 0.2396], ["C", "2i", 0.3103, 0.4837, 0.9728], ["C", "2i", 0.3566, 0.7207, 0.8472], ["C", "2i", 0.4347, 0.8181, 0.4031], ["C", "2i", 0.4637, 0.3708, 0.2567], ["N", "2i", 0.068, 0.2283, 0.3311], ["N", "2i", 0.321, 0.4437, 0.3404], ["N", "2i", 0.3585, 0.3495, 0.9846], ["H", "2i", 0.002, 0.56, 0.72], ["H", "2i", 0.018, 0.7, 0.465], ["H", "2i", 0.096, 0.657, 0.752], ["H", "2i", 0.161, 0.573, 0.607], ["H", "2i", 0.167, 0.067, 0.587], ["H", "2i", 0.183, 0.133, 0.137], ["H", "2i", 0.391, 0.901, 0.163], ["H", "2i", 0.421, 0.717, 0.38], ["H", "2i", 0.433, 0.827, 0.489], ["H", "2i", 0.454, 0.197, 0.678], ["S", "2i", 0.0297, 0.7632, 0.0811], ["S", "2i", 0.2781, 0.924, 0.8284]]}}, "measured": ["The calculation began from the structure of COD 2004905 (Shan et al., Acta Crystallographica C, 1996, doi:10.1107/S0108270195014429)."], "notes_on_the_results": {"notes": ["DFT reaches this structure both by itself and after a learned potential has taken the relaxation's first steps. No distortion of lower symmetry was looked for, except any that an order of spins or orbitals brings, so the crystal may be unstable against one.", "Its volume ends 7% smaller and its cell's b ends 7% shorter than in the measured structure from which it began. The calculation leaves out thermal and zero-point expansion.", "The strongest bonds, judged by their lengths, form separate C₇H₁₀N and NiC₈N₄S₄ groups, and the shortest contact between those is N–H at 2.26 Å. Between atoms other than H it is N–N at 3.08 Å.", "No moments survive from a start with parallel spins.", "Other spin states of Ni were relaxed from the one that is given, of a net 0 μB per Ni, with any net moment held. They kept its symmetry, so another distortion could lower them. The state of 2 μB lies 610 meV per Ni higher, and has no gap, so it may well need such a distortion.", "The band gap is indirect, from the zone-boundary point k = (0.5, 0.5, 0.5) to Γ. The least direct gap lies at Γ. Here k is in the reciprocal axes of the conventional cell.", "In our tests on crystals of molecules, so narrow a gap in r²SCAN+rVV10 was typically 40 to 50% narrower than HSE06's."]}, "run_times": {"relaxation_and_ground_state": ["The learned potential PET-OMat, first guess at the structure, which DFT may not use (53 atoms): 45 s on 4 vCPUs (AMD EPYC).", "r²SCAN+rVV10 single point, 3 runs (53 atoms, spin-polarised): from 26 s (18 k-points) to 59 s (80 k-points) on 16 vCPUs (Intel Xeon), summing to 1.9 min.", "r²SCAN+rVV10 relaxation, 8 runs (53 atoms): from 20 s (12 k-points, 9 steps) to 91 s (18 k-points, spin-polarised, 15 steps) on 16 vCPUs (Intel Xeon), summing to 7.1 min.", "r²SCAN+rVV10 single point with band energies, 3 runs (53 atoms, 18 k-points): from 16 s (bands at 15 k-points) to 38 s (bands at 97 k-points) on 16 vCPUs (Intel Xeon), summing to 74 s.", "Together these used 2.8 vCPU-hours."]}}